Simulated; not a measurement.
{"formula": "GaSb", "space_group": "F-43m", "property": "band gap under pressure", "method": {"name": "r²SCAN+rVV10, from cells of slightly less and more volume with the shape and atoms relaxed, at 0 K", "program": "dft", "known_error": "In our tests of r²SCAN on nine mostly stiff crystals without moments, the gap's dE/d ln V was on average 1.0 eV from the measured one and its dE/dP 7 meV per GPa, though a soft crystal's error per GPa can be many times that."}, "notes": ["The slopes leave out spin–orbit coupling, which can change them.", "The remaining notes are on the crystal's structure and ground state.", "Without spin–orbit coupling, a narrow gap in r²SCAN+rVV10 of a compound of Sb, Te, Hg or Tl can be too wide as well as too narrow.", "With spin–orbit coupling a gap in r²SCAN+rVV10 is usually too narrow, so it needn't be nearer the real one than the gap without."], "structure": {"cell": {"a": 6.104}, "sites": [["Ga", "4a", 0, 0, 0], ["Sb", "4c", 0.25, 0.25, 0.25]], "relaxed_in": "r²SCAN+rVV10", "starting_structure": "a calculated one from the Materials Project"}, "values": {"gap_slope_with_pressure_meV_per_GPa": 136, "gap_slope_with_log_volume_eV": -7.63, "least_direct_gap_slope_with_log_volume_eV": -7.63, "hydrostatic_bulk_modulus_GPa": 56.0}, "measured": ["The measured bulk modulus is 56.4 GPa, at 298 K, from ultrasonic wave velocities (McSkimin et al., Journal of Applied Physics, 1968).", "Crystals usually soften as they warm, so a modulus that is measured at room temperature tends to lie below the true one at 0 K.", "Measured: bulk modulus 58 GPa (zincblende, low-temperature limit).", "Measured: bulk modulus 56.3 GPa (zincblende).", "Measured: bulk modulus 56 GPa (zincblende).", "Measured: pressure slope of the gap 145 meV/GPa (zincblende).", "Measured: pressure slope of the gap 140 meV/GPa (direct)."], "ground_state": {"method": "r²SCAN+rVV10", "program": "dft", "energy_above_hull_meV_per_atom": 0, "band_gap_eV": 0.51, "band_gap_with_spin_orbit_eV": 0.3, "magnetic_order": "none"}, "notes_on_the_results": {"notes": ["With 2% less and more volume (steps of 0.02 in ln V), and the shape and atoms relaxed, the pressure changes by +1.17 and −1.07 GPa, which is a bulk modulus of 56.0 GPa.", "The r²SCAN+rVV10 gap changes by +154 meV when squeezed and by −152 meV when stretched, so dE/d ln V is −7.63 eV and dE/dP is 136.2 meV per GPa.", "The gap stays direct, so the least direct gap has nearly the same slope."]}, "run_times": {"this_property": ["r²SCAN+rVV10 relaxation in a fixed cell, 3 runs (2 atoms, 9×9×9 k-mesh, 1 step): 4 to 11 s each on 4 vCPUs (Intel Xeon), summing to 25 s.", "r²SCAN+rVV10 single point with band energies, 3 runs (2 atoms, 7×7×7 k-mesh, bands at 32 k-points): 2 s each on 4 vCPUs (AMD EPYC), summing to 6 s.", "Together these used 2.1 vCPU-minutes."]}}